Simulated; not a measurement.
{"formula": "CsAg2YCl6", "space_group": "R3", "property": "refractive index and optical absorption", "method": {"name": "r²SCAN+rVV10 by independent particles, moved to HSE06's gap, without excitons, local fields, phonons or spin–orbit coupling", "program": "dft", "known_error": "In our tests on 54 crystals with direct gaps over 1.2 eV, it missed the refractive index measured below the gap by 3% on average, while Abbe numbers were about a quarter too high, and absorption near the edge was often only half the measured."}, "notes": ["The onsets share the error of HSE06's gap. In our tests on 80 compounds of Cu or Ag, HSE06 missed the measured gap by 0.35 eV on average, and was usually too narrow.", "Coordinates of k are in the reciprocal axes of the conventional cell.", "The remaining notes are on the crystal's structure and ground state.", "r²SCAN+rVV10 puts Cu's and Ag's filled d levels too high, so such a compound's gap is typically 1 to 2 eV too narrow, and can close."], "structure": {"cell": {"a": 7.016, "c": 19.463}, "sites": [["Cs", "3a", 0, 0, 0], ["Ag", "3a", 0, 0, 0.2057], ["Ag", "3a", 0, 0, 0.7327], ["Y", "3a", 0, 0, 0.5423], ["Cl", "9b", 0.0022, 0.3474, 0.1386], ["Cl", "9b", 0.136, 0.796, 0.2978]], "relaxed_in": "r²SCAN+rVV10", "starting_structure": "a calculated one from the Alexandria database"}, "values": {"refractive_index_at_long_wavelengths": 1.81, "electronic_permittivity": 3.29, "refractive_index_at_589_nm": 1.85, "refractive_index_at_589_nm_by_polarisation": {"across c": 1.84, "along c": 1.86}, "birefringence_at_long_wavelengths": 0.01, "birefringence_at_589_nm": 0.012, "abbe_number": 33, "onset_of_direct_absorption_at_1_per_μm_eV": 4.8, "onset_above_band_gap_eV": 0.92, "onset_of_direct_absorption_at_10_per_μm_eV": 4.99, "direct_absorption_at_589_nm_per_μm": 0, "efficiency_of_an_ideal_solar_cell_0.5_μm_thick_by_direct_absorption_percent": 0.0}, "ground_state": {"method": "r²SCAN+rVV10", "program": "dft", "energy_above_hull_meV_per_atom": 58, "magnetic_order": "none"}, "notes_on_the_results": {"notes": ["Every transition is moved up by 1.00 eV, which makes the least direct gap 3.95 eV, as in HSE06. The band gap in HSE06 is 3.88 eV, and without phonons nothing is absorbed between the two.", "The transition across r²SCAN+rVV10's least direct gap, at a point near k = (0, 0, 0.17), is weak: its Kane energy 2|p|²/m is 0.03 eV, as a mean over polarisations (0.04 across c and 0.00 along c). The first transition at that point whose mean Kane energy is 1 eV or more lies 1.16 eV higher.", "Direct absorption that is under 1 per μm, but can still matter in a thick piece, begins at the least direct gap of 3.95 eV.", "Some polarisation reaches 1 per μm at 4.77 eV, and at 4.86 eV all of them do, a spread of 0.09 eV. By axis, it is first reached at 4.77 eV across c and 4.86 eV along c.", "Up to 11 eV, the mean ε₂, smoothed by 0.1 eV, has peaks of 1.5 at 5.5 eV and 4.1 at 9.3 eV."]}, "run_times": {"this_property": ["HSE06 single point with band energies (10 atoms, 50 k-points, bands at 4 k-points): 52 s on 16 vCPUs (Intel Xeon).", "r²SCAN+rVV10 single point with independent-particle optics (10 atoms, 4×4×4 k-mesh, 105 bands, k·p interpolation between the k-points): 69 s on 4 vCPUs (Intel Xeon).", "r²SCAN+rVV10 single point with independent-particle optics (10 atoms, 4×4×4 k-mesh, 1 k-point for the optics, 27 empty bands): 71 s on 4 vCPUs (Intel Xeon).", "Together these used 23 vCPU-minutes."]}}